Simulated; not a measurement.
{"material": "amorphous SiO₂/largely crystalline HfO₂ with an oxide layer of Mo, at 3.6×10¹⁴ cations/cm²", "family": "thinner and thicker dipole layers between amorphous silica and largely crystalline hafnia", "design": {"dopant": "Mo", "codopant": null, "share": 50, "cations": 4}, "added_cations_1e14_per_cm2": {"Mo": 3.63}, "method": "Learned potentials made this structure. NEP89 quenched the two films, and PET-MAD relaxed them, and then, with every mass set to 25 u, melted the middle of the stack at 5000 K, held it at 3200 K for 4.5 ps, cooled it to 1400 K in 9 ps and then to 100 K, and relaxed it. r²SCAN at 500 eV (PAW, Γ point, dipole correction) then relaxed it for up to 12 steps, towards 0.12 eV/Å. Atoms tagged 0 stayed where the potentials put them, and those tagged 2 moved as one body. The undoped stacks' and crystalline oxides' values were calculated beforehand in the DFT code, with the same PAW files. A threshold shift is the vacuum step of a blank, which is the same stack with a layer of HfO₂, less this stack's. The blank's layer has as many cations as this one. What HSE06 adds to the blank is taken from a blank with eight. No cell was tested for whether bonds still join the silica to the hafnia.", "check_against_measurements": "At this dose the method failed its check. With La, Al and Y, mean shifts from the blank were 0.165 V off, where predicting no shift gives 0.166, though the three came out in the measured order. From the stack with no layer, which wasn't the check's zero, they were 0.05 V off. The measured values were interpolated or scaled from other doses, and the other elements and quantities are unchecked at this one. No measured shift was compared for Mo.", "limits": "There is no silicon channel, gate metal or fixed charge, and the layer was put at the interface by hand. The potentials have no explicit long-range electrostatics. PET-MAD's energies favour large dipoles more than r²SCAN's do, so it probably exaggerates differences between layers. The slab's free faces can set its gap. The melt's height is fixed by an assumed volume for each oxide, which the added thickness mostly repeats.", "note": "This is one small glass. Its step scatters from glass to glass by 0.6 to 1.2 V, depending on the layer, so only the mean of many is a prediction. A state's shares are as the DFT code divides it among the atoms, and another division would give other shares.", "zero_of_the_shifts": "The blank only adds HfO₂ to HfO₂, which should shift nothing, yet its vacuum step lies 0.21 ± 0.05 V from that of the stack with no layer, for an unknown cause. So the zero of these shifts is unsure by about that much, and those from the blank were mostly more negative than the measured ones. This layer's mean shift is negative from the blank and positive from the stack with no layer, so the calculation doesn't show which way it moves a threshold.", "r2SCAN": {"vacuum_step_hafnia_less_silica_eV": -0.472, "slab_gap_eV": 2.406, "highest_filled_state_shares": {"O": 0.94, "Si": 0.0, "Hf": 0.05, "Mo": 0.0}, "lowest_empty_state_shares": {"O": 0.37, "Si": 0.01, "Hf": 0.03, "Mo": 0.59}, "threshold_shift_V": -0.716, "largest_force_left_eV_per_angstrom": 0.091, "dopants": {"Mo": {"effective_coordination_number": 4.03, "oxygen_bond_angstrom": 1.79, "share_of_its_oxygens_on_Si": 0.24, "share_of_its_oxygens_on_Hf": 0.59}}, "Si_O_Si_bridges": 42, "oxygens_on_one_Si": 12, "O_O_bonds": 0}, "structure_from_the_learned_potentials": {"cell_angstrom": [10.5, 10.5, 29.0], "elements": "O O O O O O Si O O O O O Si Si O O Si O O Si O O Si Si O O O Si O Si Si O O O O O Si O O O Si O O Si Si Si O Si Si Si Si Si O O Si Si O O O O O Si O O Si O O O O O O O Hf O Hf Hf O Hf Hf Hf O Hf O O O O O O O Hf Hf O Hf Hf O O O O Hf O O O Hf O O O O Hf O O O O O Hf O O O Hf Hf Hf O Hf O O O Hf Hf O O O O O O O O O O Hf Hf O O O Hf O O O O Mo Mo Mo O Mo O O O O O O O O", "tags": "1101110100001111010000111111010101100110101000101111100111111001100000012111212122221221212121112122112121121112211121111222212211221222212111221111111111111111", "positions_angstrom": [[9.457, 4.638, 10.227], [2.53, 9.894, 10.055], [5.738, 10.232, 6.435], [4.091, 6.471, 13.42], [2.619, 4.42, 12.722], [4.304, 1.215, 10.955], [6.43, 6.566, 7.663], [7.14, 6.012, 12.473], [1.25, 0.537, 7.548], [0.655, 1.933, 5.428], [3.642, 8.702, 6.873], [6.142, 5.999, 9.185], [6.87, 4.499, 12.905], [5.04, 6.691, 10.138], [10.085, 1.226, 9.181], [7.632, 8.554, 12.775], [0.728, 7.141, 8.064], [2.264, 1.952, 9.548], [9.621, 7.134, 5.517], [8.644, 1.46, 8.402], [10.139, 5.967, 7.821], [3.02, 0.403, 5.755], [4.101, 5.168, 12.516], [7.443, 10.102, 13.204], [8.599, 7.176, 10.678], [9.978, 2.423, 11.698], [10.497, 5.961, 12.067], [6.869, 3.689, 15.788], [0.461, 9.756, 5.322], [7.344, 7.404, 11.714], [0.999, 1.764, 8.584], [4.238, 5.573, 10.961], [2.16, 6.698, 7.412], [0.58, 6.987, 9.715], [7.653, 3.53, 11.9], [4.944, 6.432, 6.949], [1.363, 0.512, 5.931], [8.055, 2.484, 9.554], [0.085, 1.004, 14.118], [7.773, 0.113, 8.176], [3.364, 0.752, 9.712], [8.379, 9.39, 6.006], [4.138, 1.601, 13.76], [7.14, 9.61, 7.063], [4.124, 10.233, 6.812], [3.674, 7.267, 7.584], [6.043, 0.16, 12.606], [10.28, 2.947, 6.412], [9.892, 6.194, 10.541], [1.067, 0.227, 15.186], [2.029, 9.618, 11.557], [8.816, 3.231, 10.82], [7.511, 10.238, 14.812], [0.056, 8.493, 7.468], [9.87, 8.713, 6.016], [4.524, 0.679, 12.506], [0.183, 2.242, 17.969], [1.883, 8.099, 12.02], [5.288, 4.137, 12.85], [7.324, 4.42, 14.436], [8.649, 0.389, 12.468], [9.252, 5.818, 6.465], [8.962, 2.128, 6.95], [5.907, 7.751, 11.009], [10.133, 1.006, 12.548], [9.746, 4.379, 5.821], [3.961, 7.389, 9.179], [6.796, 8.162, 7.726], [7.65, 5.815, 6.87], [4.055, 0.388, 8.306], [0.745, 3.134, 7.728], [9.441, 7.916, 17.85], [5.184, 6.686, 22.148], [8.376, 4.181, 19.397], [4.049, 1.865, 15.782], [8.547, 5.796, 18.237], [5.184, 2.802, 23.621], [7.017, 8.46, 19.505], [3.434, 4.098, 23.251], [1.541, 0.857, 17.986], [1.684, 2.802, 23.623], [6.936, 9.349, 23.249], [10.434, 0.319, 21.863], [6.934, 2.848, 21.667], [9.986, 8.345, 14.85], [5.187, 8.054, 23.619], [5.184, 10.494, 23.673], [4.644, 8.859, 14.696], [3.432, 2.847, 21.666], [1.93, 5.656, 18.525], [3.434, 9.348, 23.249], [8.618, 9.605, 19.818], [6.932, 4.098, 23.251], [10.327, 3.269, 19.569], [5.15, 8.975, 19.826], [7.125, 4.667, 17.072], [3.434, 0.32, 21.859], [5.247, 0.386, 16.124], [8.682, 6.684, 22.149], [10.438, 8.099, 21.662], [1.489, 9.578, 19.169], [5.38, 4.104, 19.335], [10.435, 9.346, 23.25], [3.407, 1.718, 17.854], [3.436, 5.571, 21.862], [1.475, 7.033, 16.927], [5.145, 1.706, 20.119], [1.684, 6.684, 22.147], [0.206, 4.136, 14.258], [6.708, 1.578, 17.94], [8.746, 1.834, 20.096], [8.685, 8.053, 23.62], [8.684, 10.495, 23.678], [6.942, 2.671, 19.605], [1.828, 4.16, 19.861], [3.828, 6.672, 18.833], [10.435, 2.846, 21.669], [2.966, 8.118, 13.716], [10.24, 8.573, 19.666], [3.519, 2.915, 19.495], [1.809, 1.626, 19.98], [5.186, 1.435, 22.148], [3.436, 8.097, 21.664], [1.684, 5.244, 23.674], [5.184, 5.244, 23.675], [5.156, 5.365, 17.807], [1.684, 1.434, 22.15], [8.686, 2.804, 23.624], [6.62, 9.197, 17.373], [7.652, 2.273, 15.69], [8.681, 5.244, 23.677], [6.933, 5.57, 21.861], [1.578, 7.109, 19.985], [6.938, 8.099, 21.663], [1.684, 8.053, 23.618], [6.937, 0.322, 21.861], [1.685, 10.494, 23.676], [3.269, 8.46, 19.52], [10.433, 4.098, 23.253], [0.592, 10.11, 16.613], [3.33, 4.416, 17.738], [6.653, 6.647, 18.663], [8.686, 1.436, 22.152], [10.432, 5.57, 21.863], [1.545, 6.556, 14.372], [1.894, 9.527, 14.525], [8.799, 0.155, 17.248], [1.067, 5.224, 13.33], [10.331, 7.481, 16.266], [5.031, 8.815, 16.435], [3.444, 9.899, 12.463], [7.362, 0.6, 16.547], [5.15, 7.04, 16.472], [10.47, 5.111, 18.433], [5.239, 3.53, 15.978], [9.344, 6.022, 16.165], [0.787, 0.105, 11.822], [8.786, 6.968, 20.026], [3.621, 9.1, 17.461], [2.073, 1.391, 15.783]]}, "structure_after_r2SCAN": {"cell_angstrom": [10.5, 10.5, 29.0], "elements": "O O O O O O Si O O O O O Si Si O O Si O O Si O O Si Si O O O Si O Si Si O O O O O Si O O O Si O O Si Si Si O Si Si Si Si Si O O Si Si O O O O O Si O O Si O O O O O O O Hf O Hf Hf O Hf Hf Hf O Hf O O O O O O O Hf Hf O Hf Hf O O O O Hf O O O Hf O O O O Hf O O O O O Hf O O O Hf Hf Hf O Hf O O O Hf Hf O O O O O O O O O O Hf Hf O O O Hf O O O O Mo Mo Mo O Mo O O O O O O O O", "tags": "1101110100001111010000111111010101100110101000101111100111111001100000012111212122221221212121112122112121121112211121111222212211221222212111221111111111111111", "positions_angstrom": [[9.44, 4.656, 10.259], [2.523, 9.895, 10.072], [5.738, 10.232, 6.435], [4.129, 6.518, 13.443], [2.616, 4.481, 12.737], [4.296, 1.213, 10.963], [6.43, 6.566, 7.663], [7.111, 6.007, 12.403], [1.25, 0.537, 7.548], [0.655, 1.933, 5.428], [3.642, 8.702, 6.873], [6.142, 5.999, 9.185], [6.85, 4.512, 12.898], [5.051, 6.712, 10.14], [10.086, 1.218, 9.168], [7.576, 8.549, 12.833], [0.728, 7.141, 8.064], [2.263, 1.946, 9.545], [9.621, 7.134, 5.517], [8.644, 1.46, 8.402], [10.139, 5.967, 7.821], [3.02, 0.403, 5.755], [4.103, 5.214, 12.536], [7.401, 10.108, 13.247], [8.614, 7.223, 10.706], [9.955, 2.401, 11.692], [10.492, 5.985, 12.094], [6.776, 3.788, 15.793], [0.461, 9.756, 5.322], [7.337, 7.433, 11.721], [0.999, 1.764, 8.584], [4.244, 5.614, 10.98], [2.16, 6.698, 7.412], [0.573, 6.986, 9.714], [7.644, 3.515, 11.925], [4.944, 6.432, 6.949], [1.363, 0.512, 5.931], [8.061, 2.495, 9.549], [0.054, 1.014, 14.118], [7.773, 0.113, 8.176], [3.362, 0.745, 9.72], [8.379, 9.39, 6.006], [4.101, 1.635, 13.767], [7.14, 9.61, 7.063], [4.124, 10.233, 6.812], [3.674, 7.267, 7.584], [6.006, 0.16, 12.633], [10.28, 2.947, 6.412], [9.889, 6.213, 10.571], [1.018, 0.236, 15.204], [2.009, 9.613, 11.573], [8.804, 3.237, 10.833], [7.462, 10.294, 14.848], [0.056, 8.493, 7.468], [9.87, 8.713, 6.016], [4.495, 0.696, 12.528], [0.131, 2.301, 18.004], [1.901, 8.09, 12.037], [5.268, 4.147, 12.84], [7.279, 4.492, 14.438], [8.61, 0.372, 12.486], [9.252, 5.818, 6.465], [8.962, 2.128, 6.95], [5.921, 7.794, 10.978], [10.097, 0.985, 12.553], [9.746, 4.379, 5.821], [3.961, 7.389, 9.179], [6.796, 8.162, 7.726], [7.65, 5.815, 6.87], [4.055, 0.388, 8.306], [0.745, 3.134, 7.728], [9.344, 8.022, 17.896], [5.116, 6.78, 22.202], [8.292, 4.245, 19.399], [3.987, 1.929, 15.798], [8.479, 5.863, 18.269], [5.115, 2.896, 23.676], [6.971, 8.539, 19.557], [3.365, 4.192, 23.306], [1.486, 0.918, 18.021], [1.616, 2.897, 23.678], [6.867, 9.443, 23.303], [10.366, 0.414, 21.917], [6.865, 2.943, 21.721], [9.947, 8.357, 14.841], [5.118, 8.148, 23.674], [5.115, 10.589, 23.728], [4.572, 8.962, 14.761], [3.364, 2.942, 21.721], [1.85, 5.734, 18.583], [3.366, 9.443, 23.303], [8.567, 9.688, 19.887], [6.863, 4.192, 23.306], [10.261, 3.331, 19.607], [5.093, 9.033, 19.869], [7.036, 4.772, 17.07], [3.366, 0.415, 21.914], [5.19, 0.475, 16.161], [8.614, 6.779, 22.204], [10.369, 8.193, 21.717], [1.418, 9.664, 19.225], [5.315, 4.187, 19.374], [10.366, 9.44, 23.305], [3.333, 1.819, 17.868], [3.367, 5.665, 21.916], [1.398, 7.114, 16.975], [5.069, 1.797, 20.164], [1.615, 6.779, 22.201], [0.222, 4.161, 14.304], [6.659, 1.629, 17.995], [8.679, 1.924, 20.144], [8.616, 8.148, 23.674], [8.615, 10.589, 23.733], [6.873, 2.749, 19.659], [1.768, 4.246, 19.916], [3.756, 6.759, 18.904], [10.366, 2.94, 21.724], [2.953, 8.146, 13.761], [10.176, 8.643, 19.722], [3.451, 2.998, 19.532], [1.751, 1.706, 20.009], [5.117, 1.529, 22.203], [3.367, 8.192, 21.719], [1.615, 5.338, 23.729], [5.115, 5.339, 23.73], [5.08, 5.466, 17.869], [1.615, 1.529, 22.205], [8.617, 2.898, 23.678], [6.55, 9.296, 17.424], [7.543, 2.358, 15.73], [8.612, 5.338, 23.732], [6.864, 5.665, 21.916], [1.503, 7.197, 20.036], [6.869, 8.193, 21.718], [1.615, 8.147, 23.672], [6.868, 0.417, 21.915], [1.616, 10.588, 23.731], [3.202, 8.544, 19.583], [10.364, 4.193, 23.307], [0.537, 10.127, 16.634], [3.261, 4.515, 17.784], [6.595, 6.73, 18.713], [8.618, 1.53, 22.206], [10.363, 5.665, 21.918], [1.582, 6.573, 14.407], [1.83, 9.533, 14.532], [8.751, 0.235, 17.253], [1.064, 5.257, 13.366], [10.26, 7.598, 16.328], [4.956, 8.911, 16.508], [3.406, 9.926, 12.49], [7.298, 0.682, 16.585], [5.059, 7.138, 16.538], [10.398, 5.171, 18.504], [5.148, 3.617, 15.949], [9.302, 6.115, 16.238], [0.74, 0.073, 11.821], [8.718, 7.048, 20.074], [3.542, 9.212, 17.526], [2.025, 1.398, 15.791]]}, "run_times": ["melt and quench of 2 cells with the learned potential PET-MAD, 64 runs (160 atoms): 2,015 to 5,347 s each on 4 vCPUs (AMD EPYC, Intel Xeon).", "r²SCAN relaxation, 128 runs (160 atoms): 120 to 696 s each on 16 vCPUs (AMD EPYC, Intel Xeon).", "HSE06 single point, 4 runs (160 atoms): 704 to 788 s each on 16 vCPUs (AMD EPYC, Intel Xeon)."]}